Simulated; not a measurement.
{"formula": "Ca6AgIn3", "space_group": "P2_1/m", "property": "plasma frequency and Fermi velocity", "method": {"name": "r²SCAN", "program": "The DFT code and BoltzTraP2 26.3.1", "known_error": "In our tests on 28 metals, its plasma frequencies missed the measured ones by 13% in the median and were mostly too high, most of all in the magnets Fe and FeSn, at 1.7 and 2.6 times the measured."}, "notes": ["BoltzTraP2 interpolated the bands from 750 irreducible k-points. The sums over the Fermi surface are at 300 K, without spin–orbit coupling. The plasma frequency is Drude's, unscreened. All electrons are taken to have one mean free path λ, which isn't calculated. Correlations that make electrons heavier are left out."], "structure": {"cell": {"a": 9.466, "b": 5.406, "c": 12.387, "beta": 111.45}, "sites": [["Ca", "2e", 0.0246, 0.25, 0.4201], ["Ca", "2e", 0.2586, 0.25, 0.0011], ["Ca", "2e", 0.3655, 0.25, 0.3549], ["Ca", "2e", 0.3832, 0.25, 0.6435], ["Ca", "2e", 0.6578, 0.25, 0.1778], ["Ca", "2e", 0.8288, 0.25, 0.8392], ["Ag", "2e", 0.5449, 0.25, 0.9091], ["In", "2e", 0.0828, 0.25, 0.7209], ["In", "2e", 0.736, 0.25, 0.5265], ["In", "2e", 0.9749, 0.25, 0.1326]], "relaxed_in": "r²SCAN", "starting_structure": "a calculated one from the Alexandria database"}, "values": {"plasma_frequency_eV": 1.67, "rms_fermi_velocity_1e5_m_per_s": 3.12, "resistivity_times_mean_free_path_1e-16_ohm_m2": 58.0, "lowest_plasma_frequency_eV": 1.23, "highest_plasma_frequency_eV": 2.27, "resistivity_times_mean_free_path_along_best_axis_1e-16_ohm_m2": 34.5, "resistivity_times_mean_free_path_along_worst_axis_1e-16_ohm_m2": 97.7}, "ground_state": {"method": "r²SCAN", "program": "dft", "energy_above_hull_meV_per_atom": 35, "magnetic_order": "none"}, "notes_on_the_results": {"notes": ["The plasma frequency is 2.27 eV along b, 1.33 at 13° from [101] and 1.23 at 3° from [10−1], with a root mean square of 1.67. On their own k-mesh, these sums have 0.32 states per eV and atom at the Fermi level.", "The resistivity times λ is 34.5 × 10⁻¹⁶ Ω m² along b, 79.9 at 18° from the normal to the bc plane and 97.7 at 18° from c, with a harmonic mean of 58.0."]}, "run_times": {"this_property": ["r²SCAN single point with band energies, 7 runs (20 atoms, 96 k-points): from 16 s (bands at 42 k-points) to 72 s (bands at 750 k-points) on 16 vCPUs, summing to 5.6 min.", "BoltzTraP2, band interpolation and Boltzmann transport, 4 runs (20 atoms): from 2 s (9 bands, 42 irreducible k-points) to 5 s (10 bands, 750 irreducible k-points) on 4 vCPUs (Intel Xeon), summing to 12 s.", "Together these used 91 vCPU-minutes."]}}